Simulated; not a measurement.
{"formula": "Cs2CaAg2(SCN)6·2H2O", "space_group": "P2_1/c", "property": "electric field gradients and quadrupole couplings", "method": {"name": "r²SCAN+rVV10", "program": "dft", "known_error": "In our tests on 74 crystals, 83 quadrupole couplings of various elements lay typically 10% from the measured ones, and within 25% four times in five, though small ones can be far off."}, "notes": ["The gradients are for atoms at rest. Vzz is the tensor's principal value of largest size. A coupling is the size of eQVzz/h, for the isotope's tabulated quadrupole moment Q (Stone, IAEA, INDC(NDS)-0833, 2021). A site's number counts its element's sites in the structure's order.", "Our tests had no ²H, and no ¹⁴N in a molecule. Where water or a CH₃, NH₃ or NH₄ group turns, a measured coupling is an average, and can be far smaller.", "The remaining notes are on the crystal's structure and ground state.", "r²SCAN+rVV10 puts Cu's and Ag's filled d levels too high, so such a compound's gap is typically 0.6 to 1.1 eV too narrow, and can close."], "caution": "Some of these results are doubtful; see the notes after them.", "structure": {"cell": {"a": 7.78, "b": 18.931, "c": 7.557, "beta": 94.67}, "sites": [["Cs", "4e", 0.2448, 0.1109, 0.4823], ["Ag", "4e", 0.2777, 0.7176, 0.9786], ["Ca", "2a", 0, 0, 0], ["C", "4e", 0.0017, 0.6778, 0.6393], ["C", "4e", 0.1884, 0.562, 0.12], ["C", "4e", 0.4706, 0.1523, 0.9625], ["O", "4e", 0.2941, 0.0153, 0.1059], ["N", "4e", 0.0359, 0.12, 0.9027], ["N", "4e", 0.0998, 0.5431, 0.2294], ["N", "4e", 0.4759, 0.1038, 0.8655], ["H", "4e", 0.3691, 0.5256, 0.6316], ["H", "4e", 0.3521, 0.0435, 0.0207], ["S", "4e", 0.0541, 0.7419, 0.2053], ["S", "4e", 0.3053, 0.5844, 0.9596], ["S", "4e", 0.4574, 0.2174, 0.1036]], "relaxed_in": "r²SCAN+rVV10", "starting_structure": "a measured one from the Crystallography Open Database"}, "values": {"sites": {"Cs": {"Vzz_1e21_V_per_m2": -3.81, "asymmetry": 0.39, "isotope": "133Cs", "quadrupole_coupling_size_MHz": 0.316, "highest_NQR_line_MHz": 0.067}, "Ag": {"Vzz_1e21_V_per_m2": -5.17, "asymmetry": 0.97}, "Ca": {"Vzz_1e21_V_per_m2": 1.94, "asymmetry": 0.22, "isotope": "43Ca", "quadrupole_coupling_size_MHz": 1.91, "highest_NQR_line_MHz": 0.408}, "C1": {"Vzz_1e21_V_per_m2": -3.23, "asymmetry": 0.06}, "C2": {"Vzz_1e21_V_per_m2": -3.46, "asymmetry": 0.02}, "C3": {"Vzz_1e21_V_per_m2": -3.41, "asymmetry": 0.07}, "O": {"Vzz_1e21_V_per_m2": -13.5, "asymmetry": 0.8, "isotope": "17O", "quadrupole_coupling_size_MHz": 8.37, "highest_NQR_line_MHz": 2.29}, "N1": {"Vzz_1e21_V_per_m2": -4.64, "asymmetry": 0.11, "Vzz_axis": "towards a neighbouring C", "isotope": "14N", "quadrupole_coupling_size_MHz": 2.29, "highest_NQR_line_MHz": 1.78}, "N2": {"Vzz_1e21_V_per_m2": -4.37, "asymmetry": 0.25, "Vzz_axis": "towards a neighbouring C", "isotope": "14N", "quadrupole_coupling_size_MHz": 2.16, "highest_NQR_line_MHz": 1.75}, "N3": {"Vzz_1e21_V_per_m2": -4.5, "asymmetry": 0.19, "Vzz_axis": "towards a neighbouring C", "isotope": "14N", "quadrupole_coupling_size_MHz": 2.22, "highest_NQR_line_MHz": 1.77}, "H1": {"Vzz_1e21_V_per_m2": 3.54, "asymmetry": 0.13, "isotope": "2H", "quadrupole_coupling_size_MHz": 0.245, "highest_NQR_line_MHz": 0.191}, "H2": {"Vzz_1e21_V_per_m2": 3.71, "asymmetry": 0.12, "isotope": "2H", "quadrupole_coupling_size_MHz": 0.257, "highest_NQR_line_MHz": 0.2}, "S1": {"Vzz_1e21_V_per_m2": 20.3, "asymmetry": 0.1, "isotope": "33S", "quadrupole_coupling_size_MHz": 34.1, "highest_NQR_line_MHz": 17.1}, "S2": {"Vzz_1e21_V_per_m2": 20.5, "asymmetry": 0.32, "isotope": "33S", "quadrupole_coupling_size_MHz": 34.4, "highest_NQR_line_MHz": 17.5}, "S3": {"Vzz_1e21_V_per_m2": 20.4, "asymmetry": 0.35, "isotope": "33S", "quadrupole_coupling_size_MHz": 34.3, "highest_NQR_line_MHz": 17.5}}}, "ground_state": {"method": "r²SCAN+rVV10", "program": "dft", "energy_above_hull_meV_per_atom": 158, "magnetic_order": "none"}, "notes_on_the_results": {"notes": ["By Löwdin's projections, N1's p orbital along the axis of Vzz holds 1.44 electrons, and the two across it 1.21 each on average; N2's p orbital along the axis of Vzz holds 1.43 electrons, and the two across it 1.22 each on average; N3's p orbital along the axis of Vzz holds 1.43 electrons, and the two across it 1.22 each on average. These counts move charge from anions to cations, so they compare only between sites with like neighbours, and to about 0.03 electron. In our tests such counts followed large changes of a gradient, but not always those of about 10%.", "Where the asymmetry is near 1, Vzz's sign and axis say little."]}, "run_times": {"this_property": ["r²SCAN+rVV10 single point with electric field gradients (58 atoms, 36 k-points): 42 s on 16 vCPUs (AMD EPYC).", "r²SCAN+rVV10 single point (58 atoms, 36 k-points): 61 s on 16 vCPUs (AMD EPYC).", "Together these used 27 vCPU-minutes."]}}